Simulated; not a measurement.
{"formula": "HoWB4", "space_group": "Pbam", "property": "band gap under pressure", "method": {"name": "r²SCAN, from cells of slightly less and more volume with the shape and atoms relaxed, at 0 K", "program": "our DFT code", "known_error": "In our tests of r²SCAN on nine mostly stiff crystals without moments, the gap's dE/d ln V was on average 1.0 eV from the measured one and its dE/dP 7 meV per GPa, though a soft crystal's error per GPa can be many times that; none of those tests used our PAW files with 4f in the core."}, "notes": ["With 4f held in the core, the band edges are those of the other electrons, and the real crystal may have a 4f level between them.", "The slopes leave out spin–orbit coupling, which can change them.", "The remaining notes are on the crystal's structure and ground state.", "Ho is calculated as trivalent, with its 4f electrons held in the core, so their moment and levels are left out. Its PAW file is pslibrary's, regenerated with an added f projector that was set by agreement with VASP.", "In an intermetallic compound, boride, carbide or silicide of a transition metal, the gap in r²SCAN can be too wide as well as too narrow.", "The ground state's values with spin–orbit coupling are our DFT code's without it, plus the changes that VASP finds in r²SCAN, since our DFT code can't add it with our PAW files that hold 4f electrons in the core."], "caution": "Some of these results are doubtful; see the notes after them.", "values": {"gap_slope_with_pressure_meV_per_GPa": -6.1, "gap_slope_with_log_volume_eV": 1.42, "least_direct_gap_slope_with_log_volume_eV": 0.7, "hydrostatic_bulk_modulus_GPa": 233}, "structure": {"cell": {"a": 6.009, "b": 11.61, "c": 3.608}, "sites": [["Ho", "4g", 0.1275, 0.1493, 0], ["W", "4g", 0.1303, 0.4159, 0], ["B", "4h", 0.0236, 0.6935, 0.5], ["B", "4h", 0.114, 0.5475, 0.5], ["B", "4h", 0.1335, 0.9681, 0.5], ["B", "4h", 0.213, 0.8136, 0.5]], "relaxed_in": "r²SCAN", "starting_structure": "a calculated one from the Materials Project"}, "ground_state": {"method": "r²SCAN", "program": "our DFT code", "energy_above_hull_meV_per_atom": 0, "band_gap_eV": 0.27, "band_gap_with_spin_orbit_eV": 0.29, "magnetic_order_without_4f_moments": "none"}, "notes_on_the_results": {"notes": ["With 1% less and more volume (steps of 0.01 in ln V), and the shape and atoms relaxed, the pressure changes by +2.38 and −2.29 GPa, which is a bulk modulus of 233 GPa. Each 1% of volume changes a by 0.32%, b by 0.32% and c by 0.36%.", "The r²SCAN gap changes by −14 meV when squeezed and by +14 meV when stretched, so dE/d ln V is 1.42 eV and dE/dP is −6.1 meV per GPa.", "The least direct gap changes by −7 meV when squeezed and by +7 meV when stretched, so its dE/d ln V is 0.70 eV and its dE/dP is −3.0 meV per GPa.", "A slope of under 1 eV in the volume is within the method's error, so even its sign is unsure."]}, "run_times": {"this_property": ["Our DFT code, r²SCAN relaxation in a fixed cell, 6 runs (24 atoms, 162 k-points): from 13 s (1 step) to 28 s (4 steps) on 16 vCPUs (AMD EPYC), summing to 1.9 min.", "Our DFT code, r²SCAN single point with band energies, 3 runs (24 atoms, bands at 130 k-points): from 13 s to 21 s (both of those: 135 k-points) on 16 vCPUs (AMD EPYC), summing to 54 s.", "Together these used 45 vCPU-minutes."]}}